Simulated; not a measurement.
{"formula": "GdRh2Si2", "space_group": "I4/mmm", "property": "relaxed structure and ground state", "method": {"name": "BEEF-vdW", "program": "VASP 6.6.1", "in_general": "The crystal is relaxed with density functional theory in VASP, a plane-wave PAW code, using BEEF-vdW, a nonlocal van der Waals functional that was trained on molecules, solids and surfaces, with spin. DFT starts from a learned potential's guess (PET-MAD or PET-OMat) where that lies near the starting structure, and from the starting structure too where the guess goes far. A few collinear magnetic orders are tried wherever a moment survives, and the relaxation keeps the starting symmetry unless such an order lowers it. All this is at 0 K, for perfectly ordered crystals, without zero-point energy, spin–orbit coupling or a Hubbard U. VASP gives the energies, forces and stresses, and our own optimiser moves the atoms and the cell, with the stress corrected for the finite cutoff."}, "structure": {"cell": {"a": 4.085, "c": 10.056}, "sites": [["Gd", "2a", 0, 0, 0], ["Rh", "4d", 0, 0.5, 0.25], ["Si", "4e", 0, 0, 0.3781]], "relaxed_in": "BEEF-vdW", "starting_structure": "a calculated one from the Materials Project", "before_relaxation": {"space_group": "I4/mmm", "cell": {"a": 4.054, "c": 10.013}, "sites": [["Gd", "2a", 0, 0, 0], ["Rh", "4d", 0, 0.5, 0.25], ["Si", "4e", 0, 0, 0.3769]]}}, "values": {"volume_Å3_per_atom": 16.78, "density_g_per_cm3": 8.3, "formation_energy_eV_per_atom": -1.074, "band_gap_eV": 0.0, "magnetic_order": "antiferromagnetic", "net_spin_moment_μB_per_formula_unit": 0.0, "largest_atomic_spin_moment_μB": 7.01}, "notes_on_the_results": {"notes": ["Relaxed GdRh₂Si₂: space group I4/mmm, 5 atoms in the primitive cell, 16.78 Å³ per atom, 8.30 g/cm³", "Neighbours: Gd has 8 Si at 3.14 Å and 8 Rh at 3.24 Å. Rh has 4 Si at 2.41 Å, 4 Rh at 2.89 Å and 4 Gd at 3.24 Å. Si has 4 Rh at 2.41 Å, 1 Si at 2.45 Å and 4 Gd at 3.14 Å.", "Formation energy: −1.074 eV per atom, from hcp Gd (space group P6_3/mmc, antiferromagnetic in BEEF-vdW, unlike the real metal), fcc Rh (space group Fm-3m) and Si (space group Fd-3m).", "Magnetism: antiferromagnetic, with no net moment. Spins are parallel out to 5.78 Å, and opposed in all of the Gd–Gd pairs at 5.80 Å and in none at 8.17 Å. The spins form alternating (001) layers, 5.0 Å apart. The moments within atomic spheres, whose radii are about 0.4 of each atom's shortest bond and so grow with it, are Gd ±7.01 μB.", "This is the lowest state found from four collinear starts. On the structure relaxed from parallel spins, rougher runs with fewer k-points give the states these energies in meV per Gd, by the share of Gd–Gd pairs that are opposed: this order (none at 4.09 Å and 2/3 at 5.79 Å), −19.5; all at 4.09 Å and 1/3 at 5.79 Å, −12.7; half at 4.09 Å and 2/3 at 5.79 Å, −0.8; parallel, 0. With each relaxed and with the full k-points, this state lies 17.9 meV per Gd below parallel spins.", "Band gap (BEEF-vdW): none, so it is a metal. The density of states at the Fermi level, averaged over about 0.1 eV, is 0.36 per eV per atom."]}, "run_times": {"this_calculation": ["VASP, BEEF-vdW single point, 8 runs (spin-polarised): from 43 s (5 atoms, 75 k-points, light settings) to 3.2 min (10 atoms, 144 k-points, light settings) on 16 vCPUs, summing to 15 min.", "The learned potential PET-OMat, finite-difference Hessian to precondition DFT's relaxation, 3 runs: from 9 s (5 atoms) to 10 s (10 atoms) on 4 vCPUs (AMD EPYC), summing to 28 s.", "VASP, BEEF-vdW relaxation, 3 runs (spin-polarised): from 2.6 min (5 atoms, 200 k-points, 4 steps) to 12 min (10 atoms, 288 k-points, 4 steps) on 16 vCPUs, summing to 19 min.", "VASP, BEEF-vdW single point with band energies (10 atoms, 288 k-points, bands at 91 k-points, spin-polarised): 4.0 min on 16 vCPUs (Intel Xeon).", "Together these used 10 vCPU-hours."]}}